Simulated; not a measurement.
{"formula": "(O2)RhF6", "space_group": "P-1", "property": "plasma frequency and Fermi velocity", "method": {"name": "r²SCAN+rVV10", "program": "The DFT code and BoltzTraP2 26.3.1", "known_error": "In our tests on 28 metals, its plasma frequencies missed the measured ones by 13% in the median and were mostly too high, most of all in the magnets Fe and FeSn, at 1.7 and 2.6 times the measured."}, "notes": ["BoltzTraP2 interpolated the bands from 2476 irreducible k-points. The sums over the Fermi surface are at 300 K, without spin–orbit coupling. The plasma frequency is Drude's, unscreened. All electrons are taken to have one mean free path λ, which isn't calculated. Correlations that make electrons heavier are left out.", "These are the figures of the magnetic order that is given, and can change much with that order.", "The remaining notes are on the crystal's structure and ground state.", "r²SCAN+rVV10 can give a metal moments that are too large, or that the real one lacks, and can choose the wrong order."], "caution": "Some of these results are doubtful; see the notes after them.", "structure": {"cell": {"a": 4.801, "b": 4.832, "c": 5.178, "alpha": 91.05, "beta": 90.39, "gamma": 99.62}, "sites": [["Rh", "1a", 0, 0, 0], ["O", "2i", 0.576, 0.6064, 0.5174], ["F", "2i", 0.1126, 0.7147, 0.8101], ["F", "2i", 0.1284, 0.8571, 0.2973], ["F", "2i", 0.3486, 0.2211, 0.9569]], "relaxed_in": "r²SCAN+rVV10", "starting_structure": "a calculated one from the Materials Project"}, "values": {"plasma_frequency_eV": 0.7, "rms_fermi_velocity_1e5_m_per_s": 1.09, "resistivity_times_mean_free_path_1e-16_ohm_m2": 122, "lowest_plasma_frequency_eV": 0.29, "highest_plasma_frequency_eV": 1.02, "resistivity_times_mean_free_path_along_best_axis_1e-16_ohm_m2": 63.3, "resistivity_times_mean_free_path_along_worst_axis_1e-16_ohm_m2": 450, "spin_polarisation_of_current_percent": -100}, "ground_state": {"method": "r²SCAN+rVV10", "program": "dft", "energy_above_hull_meV_per_atom": 0, "magnetic_order": "ferrimagnetic"}, "notes_on_the_results": {"notes": ["The plasma frequency is 1.02 eV at 16° from [11−1], 0.60 at 24° from the normal to the ab plane and 0.29 at 3° from [1−10], with a root mean square of 0.70.", "The resistivity times λ is 63.3 × 10⁻¹⁶ Ω m² at 16° from [11−1], 154 at 24° from the normal to the ab plane and 450 at 4° from [1−10], with a harmonic mean of 122.", "The mean plasma frequency is 0.00 eV for the majority spin and 0.70 eV for the minority spin, which add in squares. In these sums the two spins have 0.00 and 0.21 states per eV and atom. With one relaxation time, the current's spin polarisation is 100%, in favour of the minority spin.", "In this method it has few carriers, whose number rests on a slight overlap of the bands, so these figures are only rough.", "The remaining notes are on the crystal's structure and ground state.", "The crystal's relaxation moved far from the starting structure.", "The crystal's O₂ or O₃ groups have unpaired electrons, which r²SCAN+rVV10 spreads into a band. The superoxides of K, Rb and Cs are really insulators (Kováčik et al., 2012, arXiv:1206.1423), and this crystal may well be one too.", "The ground state leaves out spin–orbit coupling, which is strong on Rh, and can change or remove the moments, and with them the order and any gap."]}, "run_times": {"this_property": ["r²SCAN+rVV10 single point with band energies, 7 runs (9 atoms, 720 k-points, spin-polarised): from 36 s (bands at 884 k-points) to 90 s (bands at 825 k-points) on 16 vCPUs (Intel Xeon), summing to 7.8 min.", "BoltzTraP2, band interpolation and Boltzmann transport, 3 runs (9 atoms, 5 bands): from 3 s (322 irreducible k-points) to 36 s (2,476 irreducible k-points) on 4 vCPUs (AMD EPYC), summing to 45 s.", "Together these used 2.1 vCPU-hours."]}}